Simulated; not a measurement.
{"formula": "Cu2HfIn", "space_group": "Fm-3m", "property": "optical response and colour of a metal", "method": {"name": "r²SCAN", "program": "dft", "known_error": "In our tests on 21 metals, its reflectance near 633 nm missed the measured one by 4 percentage points in the median, but by 19 to 28 in copper, TiN and AuAl₂, and in an earlier test by 38 in VN."}, "notes": ["The spectrum is that of independent particles, without local fields or spin–orbit coupling. The free electrons' damping isn't calculated, but taken as 0.1 eV. The transitions between bands are smeared by 0.1 eV, and their lifetimes, which would smooth peaks and dips, are left out.", "A reflectance is a flat surface's at normal incidence, and the colour is that of its mirror reflection in daylight. They and ε are means over polarisations. The film is free-standing and has that mean ε, and the sunlight is AM1.5G. The sphere is far smaller than the wavelength, and a value for a range is a mean over photon energy.", "r²SCAN puts the filled d bands of Cu too high, so any transitions from them begin too low, in a true metal by some tenths of an eV.", "The lowest plasmon is taken as the first energy at which ε₁ rises through zero with an ε₂ under 2, or under 5 if that zero is sharp. The strongest peak of energy loss can lie far higher. Over 8 eV ε₁ often grazes zero, so the plasmon can be many eV wide, and another zero could have counted. Its energy hasn't been tested against measurement."], "structure": {"cell": {"a": 6.349}, "sites": [["Cu", "8c", 0.25, 0.25, 0.25], ["Hf", "4a", 0, 0, 0], ["In", "4b", 0.5, 0.5, 0.5]], "relaxed_in": "r²SCAN", "starting_structure": "a calculated one from the Materials Project"}, "values": {"unscreened_plasma_energy_of_free_electrons_eV": 5.58, "lowest_plasmon_eV": 13.82, "interband_onset_eV": 0.42, "reflectance_percent": {"450 nm": 41, "550 nm": 45, "633 nm": 54, "650 nm": 54}, "permittivity_at_633_nm": {"ε1": -0.4, "ε2": 20}, "interband_ε2": {"0.5 eV": 1.9, "0.75 eV": 5.5, "1 eV": 8.6, "1.25 eV": 12, "1.5 eV": 17, "2 eV": 18, "3 eV": 11, "5 eV": 14}, "plasmonic_quality_−ε1/ε2_at_633_nm": 0.02, "colour_CIELAB": {"L*": 73, "a*": 7, "b*": 5, "C*": 9}, "sunlight_absorbed_by_an_opaque_piece_percent": 48, "daylight_through_a_10_nm_film_percent": 32, "absorption_of_a_small_sphere_in_water_um2_per_um3": {"400 to 700 nm": 16, "700 to 1350 nm": 7.4}, "mean_interband_ε2_from_800_to_2500_nm": 9.2}, "ground_state": {"method": "r²SCAN", "program": "dft", "energy_above_hull_meV_per_atom": 0, "magnetic_order": "none"}, "notes_on_the_results": {"notes": ["The mean ε₁ first rises through zero at 1.13 eV, but with an ε₂ of 12 that is too damped to count as a plasmon. The lowest zero that is sharp, or has little loss, is the plasmon at 13.82 eV.", "Up to 8 eV, the mean ε₂ of the transitions between bands has local peaks of 22 at 1.8 eV and 18 at 3.7 eV. It first reaches 1 at 0.42 eV. A clear window, in which it stays under 1 just above the plasmon, is looked for only where the plasmon lies under 5 eV.", "Between 0.5 and 5 eV, a small sphere of it in water absorbs with its most prominent peak at 3.08 eV, where its cross-section for each volume is 20 μm² per μm³ and ε is 4.2 + 11i. By 5 eV that cross-section has risen further, to 39. The sphere's plasmon needs ε₁ near −3.5 and a small ε₂."]}, "run_times": {"this_property": ["r²SCAN single point with independent-particle optics (4 atoms, 1,024 k-points, 25 empty bands): 55 s on 4 vCPUs (AMD EPYC)."]}}